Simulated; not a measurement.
{"formula": "Ti2CrMn5B2", "space_group": "P4/mbm", "property": "magnetic moments under pressure", "method": {"name": "r²SCAN, from cells of slightly less and more volume with the shape and atoms relaxed, at 0 K", "program": "dft", "known_error": "In our tests of r²SCAN on three strongly magnetic metals, the net moment's fall with pressure was within 12% of the measured one in two of them, but three times too small in YFe₂, and in 29 crystals whose d ln m/d ln V was 1 or more, another meta-GGA found no magnetic order in half, and typically differed by a factor of two in the rest."}, "notes": ["r²SCAN can give V, Cr or Mn moments that are too large, or that the real metal lacks, and may then make it far too soft. In one test, on ten metals in which a third or more of the atoms were of those elements and had at least 1 μB, three bulk moduli were 24 to 43% below the measured ones, and the rest within 18%.", "The remaining notes are on the crystal's structure and ground state.", "r²SCAN puts the magnetic metals Cr, Fe and Co too low in energy beside many of their compounds, so one that has been made can seem unstable, most of all where that element is among its competing phases.", "r²SCAN can give a metal moments that are too large, or that the real one lacks, and can choose the wrong order."], "values": {"log_moment_slope_with_log_volume": 2.3, "hydrostatic_bulk_modulus_GPa": 135}, "structure": {"cell": {"a": 8.684, "c": 3.005}, "sites": [["Ti", "4g", 0.1681, 0.6681, 0], ["Cr", "2a", 0, 0, 0], ["Mn", "2c", 0, 0.5, 0.5], ["Mn", "8j", 0.0692, 0.2134, 0.5], ["B", "4g", 0.3772, 0.8772, 0]], "relaxed_in": "r²SCAN", "starting_structure": "a calculated one from the Alexandria database"}, "ground_state": {"method": "r²SCAN", "program": "dft", "energy_above_hull_meV_per_atom": 72, "magnetic_order": "ferrimagnetic"}, "notes_on_the_results": {"notes": ["With 2% less and more volume (steps of 0.02 in ln V), and the shape and atoms relaxed, in the same magnetic order, the pressure changes by +2.92 and −2.48 GPa, which is a bulk modulus of 135 GPa. Each 1% of volume changes a by 0.28% and c by 0.45%.", "The integral of the spin density's size, which is 1.53 μB per atom, changes by −4.53% when squeezed and by +4.68% when stretched, so d ln m/d ln V is 2.30. The net moment changes by −0.233 and +0.254 μB per formula unit."]}, "run_times": {"this_property": ["r²SCAN relaxation in a fixed cell, 5 runs (20 atoms, 400 k-points, spin-polarised): from 34 s (1 step) to 1.9 min (4 steps) on 16 vCPUs (Intel Xeon), summing to 6.3 min."]}}